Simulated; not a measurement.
{"formula": "YMgNi10", "space_group": "Pmmm", "property": "electric field gradients and quadrupole couplings", "method": {"name": "r²SCAN", "program": "our DFT code", "known_error": "In our tests on 74 crystals, none a known magnet or with a U, 83 quadrupole couplings lay typically 10% from the measured ones, but small ones can be far off, and in four salts with nearly degenerate d orbitals Fe's Mössbauer splittings were mostly 1.6 to 3 times too large."}, "notes": ["The gradients are for atoms at rest. Vzz is the tensor's principal value of largest size. A coupling is the size of eQVzz/h, for the isotope's tabulated quadrupole moment Q (Stone, IAEA, INDC(NDS)-0833, 2021). A site's number counts its element's sites in the structure's order.", "The gradients are those of the magnetic state, whose order, uneven filling of the orbitals or slight distortion can give a site a gradient or an asymmetry that the structure's symmetry forbids. Where it makes a site's atoms differ, the largest is given. An NQR line leaves out the hyperfine field of that order, which would split it.", "The remaining notes are on the crystal's structure and ground state.", "r²SCAN can give a metal moments that are too large, or that the real one lacks, and can choose the wrong order."], "caution": "Some of these results are doubtful; see the notes after them.", "structure": {"cell": {"a": 3.926, "b": 4.759, "c": 8.252}, "sites": [["Y", "1a", 0, 0, 0], ["Mg", "1g", 0, 0.5, 0.5], ["Ni", "1d", 0.5, 0, 0.5], ["Ni", "1f", 0.5, 0.5, 0], ["Ni", "2q", 0, 0, 0.3412], ["Ni", "2r", 0, 0.5, 0.1774], ["Ni", "4v", 0.5, 0.2509, 0.253]], "relaxed_in": "r²SCAN", "starting_structure": "a calculated one from the Alexandria database"}, "values": {"sites": {"Y": {"Vzz_1e21_V_per_m2": 6.35, "asymmetry": 0.12}, "Mg": {"Vzz_1e21_V_per_m2": 1.75, "asymmetry": 0.06, "Vzz_axis": "along a", "isotope": "25Mg", "quadrupole_coupling_size_MHz": 8.42, "highest_NQR_line_MHz": 2.52}, "Ni1": {"Vzz_1e21_V_per_m2": 0.16, "asymmetry": 0.51, "isotope": "61Ni", "quadrupole_coupling_size_MHz": 0.645, "highest_NQR_line_MHz": 0.336}, "Ni2": {"Vzz_1e21_V_per_m2": -1.28, "asymmetry": 0.86, "isotope": "61Ni", "quadrupole_coupling_size_MHz": 5.01, "highest_NQR_line_MHz": 2.79}, "Ni3": {"Vzz_1e21_V_per_m2": 1.14, "asymmetry": 0.27, "isotope": "61Ni", "quadrupole_coupling_size_MHz": 4.47, "highest_NQR_line_MHz": 2.26}, "Ni4": {"Vzz_1e21_V_per_m2": 1.15, "asymmetry": 0.05, "isotope": "61Ni", "quadrupole_coupling_size_MHz": 4.49, "highest_NQR_line_MHz": 2.25}, "Ni5": {"Vzz_1e21_V_per_m2": 0.7, "asymmetry": 0.7, "isotope": "61Ni", "quadrupole_coupling_size_MHz": 2.74, "highest_NQR_line_MHz": 1.48}}}, "ground_state": {"method": "r²SCAN", "program": "our DFT code", "energy_above_hull_meV_per_atom": 55, "magnetic_order": "ferromagnetic"}, "notes_on_the_results": {"notes": ["The gradient at Ni1, Ni2, Ni3, Ni4 and Ni5 is less sure than the known error says. In our repeats of gradients over 0.3 × 10²¹ V/m² that passed our other checks, our DFT code's and VASP's sizes differed by over a quarter at 17 of 48 sites of Ni and 12 of 44 of Ir, against 4% of all others.", "At Y, Ni1, Ni2, Ni3, Ni4 and Ni5, a coarser mesh of k-points may change the gradient by up to a quarter, or by 0.04 × 10²¹ V/m² where it is small.", "Where the asymmetry is near 1, Vzz's sign and axis say little."]}, "run_times": {"this_property": ["Our DFT code, r²SCAN single point with electric field gradients, 2 runs (12 atoms, spin-polarised): 52 s (576 k-points) and 1.7 min (1,200 k-points) on 16 vCPUs (Intel Xeon)."]}}